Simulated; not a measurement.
{"defect": "a regular O atom, as a place where a carrier may trap itself", "place": "1.3 Å into the amorphous In₃GaZn₂O₈ from interface 1, amorphous In₃GaZn₂O₈ under amorphous HfO₂", "stack": "amorphous HfO₂ on amorphous In₃GaZn₂O₈", "series": ["regular sites of one stack as traps, in a stack of amorphous HfO₂ on amorphous In₃GaZn₂O₈"], "model": "The clean cell has 260 atoms and is 11.0 × 11.0 Å in the plane. It repeats 14 Å of amorphous In₃GaZn₂O₈ and 12 Å of amorphous HfO₂, with no vacuum. The periodic stack has 14 Å of amorphous In₃GaZn₂O₈ and 12 Å of amorphous HfO₂, with two abrupt interfaces and no hydrogen. Both glasses were melted and quenched together, with walls to keep their cations from mixing, on the learned potential NEP89, and then annealed on the learned potential PET-MAD, while a restraint kept the layers from polarising along the normal. This one was chosen from 8 that r²SCAN relaxed, by their energies, gaps, built-in fields and odd coordinations. It was quenched as InGaZnO₄, and In then replaced half of the Ga, evenly in depth and on the sites with more neighbours. r²SCAN aged it by keeping whichever of 812 local disturbances lowered it, and relaxed its atoms and its period at a fixed area. The glass rearranged on that replacement, with atoms moving by up to 2.3 Å, so a site may have other neighbours than in the InGaZnO₄ stack. The disorder of so small a cell leaves a built-in field of about 0.4 V/nm in the amorphous In₃GaZn₂O₈, in r²SCAN. It is one model of many possible local structures.", "method": "Plane-wave PAW DFT in our DFT code, with waves that fade out about a cutoff of 510 eV and end at 561, the one k-point (¼, ¼, ¼) and 0.01 eV of Gaussian smearing. The meta-GGA r²SCAN and the screened hybrid HSE06 each relaxed all the atoms, at a fixed lattice. The learned potential PET-MAD, which knows no charge, relaxed 42 starts near this site and proposed 9 forms. Rough neutral single points, and then the relaxed states' orbitals, suggested which charges could be stable with the Fermi level between about -0.4 and 3.9 eV on HSE06's scale below. No charge past ±4 was tried, nor past ±2 in a cell that differs from the clean one only by an O atom or an added H. r²SCAN relaxed the likeliest forms, and some that were built by rule, with the charge +2, +1 or 0. In each charge that it held, it also relaxed any new form among the lowest two that another learned potential found from those forms and 32 or more distortions. That search had two rounds, whose starts and forms are counted together, repeats included. The second had more and other distortions, and handed up to twice as many forms to r²SCAN. HSE06 relaxed the lowest of them and further starts, with the charge +2, +1 or 0. Each charge's lowest state was then solved again, in every functional, with a free spin and a search for lower electronic states. A charge counts only if it stays at the defect. Its periodic images are removed by this study's own solution of Komsa and Pasquarello's model, with a Gaussian charge and a fitted dipole between layers of calculated permittivity, lined up at the far atoms. As a check, HSE06 relaxed each state again in a cell of twice the area, without that search. A layer's band edges are calculated apart, in the same functional on a k-mesh, and lined up by the potential at its inner atoms. They are the bulk material's, and lack a thin layer's confinement, though a monolayer's are those of the lone sheet. A crystal's have r²SCAN's shift from spin–orbit coupling, which nothing else has, and a glass's lie in the tails of its bands. No energy has vibrations or temperature.", "known_errors": "Against 10 measured levels of dangling bonds at Si and SiC under SiO₂, HSE06 was 0.58 eV off on average (28% of the gap). That failed our check, as it did no better between like cases than predicting no change. On Si its +1/0 levels were on average 0.31 eV too low (28%), and its 0/−1 levels 0.13 eV too high (12%). On SiC those of a C adatom over a second-layer C, which may not be the measured centre, were 2.01 eV too high (62%). Against 46 measured levels of main-group defects in bulk crystals, placed in the middle of such stacks' channels, HSE06 gave a value for 43, and was 0.13 eV off on average (7% of the gap). That missed our marks, but beat predicting no change between like cases. Against 24 measured levels of transition metals placed likewise, HSE06 was 0.18 eV off on average (13% of the gap). That passed our check. Against 9 measured levels in insulators, which are less surely assigned, HSE06 gave a value for 7, and was 0.54 eV off on average (8% of the insulator's calculated gap), mostly too low. That missed our marks, but beat predicting no change between like cases. Against 36 measured valence offsets at insulators, HSE06 was 0.73 eV off on average (36% of their size), mostly too low. That missed our marks, but beat predicting no change between like cases. HSE06's isotropic hyperfine couplings were a median of 22% from 9 measured ones. That missed our marks, but beat predicting no change between like cases. A 4×4 k-mesh moved r²SCAN's formation energies of seven defects by up to 0.03 eV (about 1%) in a stack on Si that is 12 Å wide, and a Si vacancy's by 0.18 eV (about 5%) in one of 11 Å. The search for forms had one round unless the method says two, and it can miss a lower one, above all in a glass. After one round, a harder search put some charge over 0.1 eV lower in r²SCAN in 18 of 70 random defects, by 0.55 eV on average (19% of those formation energies) and up to 1.3. After two, a third round did so in 8 of 50 others, by 0.47 eV on average (23% of those formation energies) and up to 1.0. A state with fewer than two unpaired electrons had our DFT code's light search for lower electronic states, and its standard one lowered none of 180 such states. In 139 defects, VASP's r²SCAN levels on the same structures differed by 0.02 eV on average (0.8% of the first layer's HSE06 gap).", "notes": ["The clean stack has this site as it stands, so the formation energies are only those of charging or reshaping it.", "A level within about 1 eV of an edge of amorphous In₃GaZn₂O₈ may be that of a carrier which the glass traps by itself, beside the defect.", "At a level outside the gap of amorphous In₃GaZn₂O₈, one of the two charges would in time give its carrier to those bands. It stays at the defect here, since this thin cell's gap is wider or its own atoms hold it."], "conventions": "Edges, levels and orbitals count from each functional's own valence edge of amorphous In₃GaZn₂O₈, where that layer comes nearest to the defect. A formation energy has the Fermi level there. Atoms keep their numbers in the clean stack. The near atoms' places count from the defect's centre, with z across the layers. Each is at its periodic image nearest that, so a bond may cross the cell's edge. An IAO charge is an atom's charge in our DFT code's intrinsic atomic orbitals. A distortion includes any shift of whole layers against each other, which so small a cell can exaggerate.", "the_site_in_the_clean_stack_in_HSE06": {"atoms": [{"atom": "O213", "bonds_angstrom": ["In 2.034", "In 2.179", "Hf 2.190"], "bond_angles_degrees": [107.0, 120.2, 130.5], "iao_charge": -0.84}]}, "band_edges_eV": {"HSE06": {"amorphous In₃GaZn₂O₈": {"valence": 0.0, "conduction": 2.26}, "amorphous HfO₂": {"valence": -0.36, "conduction": 5.19}}, "HISS": {"amorphous In₃GaZn₂O₈": {"valence": 0.0, "conduction": 3.19}, "amorphous HfO₂": {"valence": -0.41, "conduction": 5.95}}, "TASK": {"amorphous In₃GaZn₂O₈": {"valence": 0.0, "conduction": 2.07}, "amorphous HfO₂": {"valence": -0.54, "conduction": 4.78}}, "r²SCAN": {"amorphous In₃GaZn₂O₈": {"valence": 0.0, "conduction": 1.18}, "amorphous HfO₂": {"valence": -0.46, "conduction": 3.98}}}, "lowest held charges as the Fermi level rises through the gap of amorphous In₃GaZn₂O₈": {"HSE06": ["+2", "0"], "HISS": ["+2", "0"], "TASK": ["0"], "r²SCAN": ["0"]}, "charge_transition_levels": [{"charges": "+2/+1", "eV": {"HSE06": 0.41, "HISS": 0.9, "TASK": -0.93}, "against amorphous In₃GaZn₂O₈": {"in the gap": ["HSE06", "HISS"], "under the valence edge": ["TASK"]}, "in_HSE06": {"both_charges_can_be_the_lowest": false, "mass_weighted_distortion_angstrom_root_u": 4.9, "note": "The two charges differ in their bonds, so the distortion and any relaxation energy include that rebonding, which may have a barrier.", "from the edges of amorphous In₃GaZn₂O₈, eV": {"over_valence": 0.41, "under_conduction": 1.86}, "from the edges of amorphous HfO₂, eV": {"over_valence": 0.77, "under_conduction": 4.78}, "eV in a cell of twice the area": 0.41}}, {"charges": "+2/0", "eV": {"HSE06": 0.17, "HISS": 0.56, "TASK": -0.93, "r²SCAN": -0.73}, "against amorphous In₃GaZn₂O₈": {"in the gap": ["HSE06", "HISS"], "under the valence edge": ["TASK", "r²SCAN"]}, "in_HSE06": {"both_charges_can_be_the_lowest": true, "mass_weighted_distortion_angstrom_root_u": 8.9, "note": "The two charges differ in their bonds, so the distortion and any relaxation energy include that rebonding, which may have a barrier.", "from the edges of amorphous In₃GaZn₂O₈, eV": {"over_valence": 0.17, "under_conduction": 2.09}, "from the edges of amorphous HfO₂, eV": {"over_valence": 0.53, "under_conduction": 5.02}, "eV in a cell of twice the area": 0.16}}, {"charges": "+1/0", "eV": {"HSE06": -0.07, "HISS": 0.23, "TASK": -0.92}, "against amorphous In₃GaZn₂O₈": {"under the valence edge": ["HSE06", "TASK"], "in the gap": ["HISS"]}, "in_HSE06": {"both_charges_can_be_the_lowest": false, "mass_weighted_distortion_angstrom_root_u": 4.4, "from the edges of amorphous In₃GaZn₂O₈, eV": {"over_valence": -0.07, "under_conduction": 2.33}, "from the edges of amorphous HfO₂, eV": {"over_valence": 0.3, "under_conduction": 5.26}, "at the fixed atoms of charge +1": {"vertical_level_eV": 1.38, "relaxation_energy_eV": 1.45}, "eV in a cell of twice the area": -0.08}}], "U = E(q+1) + E(q−1) − 2E(q), in eV, by q": {"+1": {"HSE06": -0.47, "HISS": -0.68, "TASK": 0.01}}, "charge_states": [{"charge": "+2", "formation_energy_eV": {"HSE06": -0.34, "HISS": -1.13, "r²SCAN": 1.47}, "in_HSE06": {"net_spin_moment_mu_B": 0, "atoms": [{"atom": "O213", "bonds_angstrom": {"O251": 1.459, "In33": 2.161, "In21": 2.309, "Hf161": 2.653}, "bond_angles_degrees": [100.6, 102.6, 107.7, 108.6, 111.0, 124.2], "iao_charge": -0.42, "iao_charge_in_the_clean_stack": -0.84}, {"atom": "In29", "bonds_angstrom": {"O185": 2.012, "O197": 2.093, "O121": 2.094, "O211": 2.159}, "bond_angles_degrees": [88.4, 97.0, 103.8, 113.5, 119.2, 129.6], "iao_charge": 1.22, "iao_charge_in_the_clean_stack": 1.22}, {"atom": "O251", "bonds_angstrom": {"O213": 1.459, "Ga19": 1.948, "In26": 2.468}, "bond_angles_degrees": [106.5, 120.2, 128.9], "iao_charge": -0.43, "iao_charge_in_the_clean_stack": -0.82}], "new_bonds_angstrom": {"O213–O251": 1.46}, "broken_bonds_angstrom": {"In29–O251": 2.72}, "largest_move_of_a_host_atom_angstrom": {"within 5 Å": 0.82, "beyond": 0.15}, "included_correction_for_periodic_images_eV": 0.24, "near_atoms_angstrom": {"O213": [-0.37, -0.55, -0.48], "In33": [0.56, 0.86, -1.84], "O72": [0.0, 0.71, 2.03], "O251": [-1.2, -1.34, -1.37], "Hf161": [-1.85, 0.84, 1.22], "In21": [1.2, -2.12, 0.14], "Zn60": [1.82, 1.03, 1.77], "O82": [2.7, -1.05, -0.89], "O104": [-2.65, 1.26, -0.76], "O76": [-2.91, -0.79, 0.69], "O85": [-0.29, -2.96, 1.15], "O114": [0.51, 2.9, -1.23], "Ga19": [-2.95, -0.48, -1.4], "O259": [2.79, 1.77, 0.14], "O197": [0.97, -0.72, -3.25], "Zn41": [-2.15, -2.58, 1.0], "O227": [1.06, -3.13, -1.67], "In29": [-0.93, -1.02, -4.06], "In26": [-0.98, -3.72, -2.0], "O121": [-2.8, -0.42, -3.33], "O211": [-0.48, -3.13, -4.2], "O185": [-0.53, -0.32, -5.9]}}, "change of HSE06's formation energy in a cell of twice the area, eV": 0.01}, {"charge": "+1", "formation_energy_eV": {"HSE06": 0.07, "HISS": -0.23}, "in_HSE06": {"net_spin_moment_mu_B": 1, "atoms": [{"atom": "O213", "bonds_angstrom": {"In33": 2.091, "In21": 2.242, "Hf161": 2.331}, "bond_angles_degrees": [108.5, 117.6, 132.8], "iao_charge": -0.58, "iao_charge_in_the_clean_stack": -0.84}, {"atom": "O251", "bonds_angstrom": {"Ga19": 1.89, "In26": 2.156, "In29": 2.348}, "bond_angles_degrees": [93.2, 97.3, 130.4], "iao_charge": -0.69, "iao_charge_in_the_clean_stack": -0.82}], "largest_move_of_a_host_atom_angstrom": {"within 5 Å": 0.33, "beyond": 0.08}, "hirshfeld_spins": {"O213": 0.56, "O251": 0.34}, "hyperfine_couplings_MHz": [{"atom": "O213", "isotope": "O-17", "isotropic": -63.7, "principal_values": [-255.3, 31.3, 32.9]}, {"atom": "O251", "isotope": "O-17", "isotropic": -76.2, "principal_values": [-194.0, -17.6, -17.1]}, {"atom": "In26", "isotope": "In-115", "isotropic": -52.2, "principal_values": [-55.6, -54.4, -46.7]}, {"atom": "O72", "isotope": "O-17", "isotropic": -14.6, "principal_values": [-30.7, -6.6, -6.4]}], "localised_orbitals": [{"eV": 1.14, "spin": "down", "filling": 0.0, "share_on_the_near_atoms": 0.88, "largest_shares": {"O213": 0.5, "O251": 0.29}}], "included_correction_for_periodic_images_eV": 0.06, "near_atoms_angstrom": {"O213": [-0.18, -0.22, -0.17], "In33": [0.51, 0.88, -1.81], "Hf161": [-1.79, 0.78, 1.19], "O72": [0.02, 0.76, 2.17], "In21": [1.13, -2.02, 0.09], "O251": [-1.31, -1.53, -1.7], "Zn60": [1.81, 1.05, 1.76], "O104": [-2.65, 1.22, -0.79], "O82": [2.71, -1.02, -0.91], "O76": [-2.89, -0.82, 0.67], "O85": [-0.31, -2.98, 1.1], "O114": [0.47, 2.96, -1.25], "Ga19": [-2.9, -0.54, -1.46], "O259": [2.77, 1.8, 0.14], "O197": [0.99, -0.67, -3.28], "Zn41": [-2.17, -2.62, 0.97], "O227": [1.1, -3.07, -1.7], "In29": [-0.98, -1.01, -3.97], "In26": [-1.02, -3.64, -2.02]}}, "change of HSE06's formation energy in a cell of twice the area, eV": 0.02}, {"charge": "0", "formation_energy_eV": {"HSE06": 0.0, "HISS": 0.0, "r²SCAN": 0.0}, "in_HSE06": {"net_spin_moment_mu_B": 0, "atoms": [{"atom": "O213", "bonds_angstrom": {"In33": 2.034, "In21": 2.178, "Hf161": 2.19}, "bond_angles_degrees": [106.9, 120.2, 130.5], "iao_charge": -0.84, "iao_charge_in_the_clean_stack": -0.84}], "largest_move_of_a_host_atom_angstrom": {"within 5 Å": 0.0, "beyond": 0.0}, "included_correction_for_periodic_images_eV": 0.0, "near_atoms_angstrom": {"O213": [0.0, 0.0, 0.0], "In33": [0.46, 0.88, -1.78], "In21": [1.06, -1.9, 0.05], "Hf161": [-1.69, 0.72, 1.18], "O72": [0.02, 0.77, 2.36], "Zn60": [1.74, 1.04, 1.68], "O251": [-1.42, -1.63, -1.87], "O104": [-2.64, 1.18, -0.81], "O76": [-2.85, -0.84, 0.65], "O82": [2.74, -1.02, -0.94], "O85": [-0.33, -2.95, 1.08], "O114": [0.45, 3.01, -1.26], "Ga19": [-2.9, -0.57, -1.49], "O259": [2.77, 1.82, 0.13], "O197": [0.97, -0.66, -3.29], "Zn41": [-2.19, -2.65, 0.95], "O227": [1.1, -3.04, -1.7]}}, "change of HSE06's formation energy in a cell of twice the area, eV": 0.0}], "charges_tried_and_not_held": {"r²SCAN": {"+1": "the charge or a change of bonds went elsewhere in the stack"}}, "agreement_of_the_functionals": {"formation_energies_of_one_sign": "0 of 2"}, "run_times": ["r²SCAN relaxation in our DFT code, 7 runs (260 atoms): 135 to 1,130 s each on 16 vCPUs (AMD EPYC).", "search of the defect's forms with the learned potential PET-MAD, 2 runs (260 atoms): 191 to 205 s each on 16 vCPUs (AMD EPYC, Intel Xeon).", "r²SCAN single point with a search for lower states in our DFT code, 2 runs (260 atoms): 209 to 300 s each on 32 vCPUs (AMD EPYC).", "r²SCAN rough single points on the proposed forms in our DFT code, 3 runs (260 atoms): 153 to 290 s each on 16 vCPUs (Intel Xeon, Intel Xeon 6975P-C).", "relaxations with a learned potential, and not DFT, 3 runs (260 atoms): 8 to 12 s each on one shared H100.", "r²SCAN relaxation in our DFT code, 3 runs (260 atoms): 16 to 54 s each on one H100.", "r²SCAN single point with a search for lower states in our DFT code (260 atoms): 25 s on one H100.", "HSE06 relaxation in our DFT code (260 atoms): 35 s on one H200.", "HSE06 single point with a search for lower states in our DFT code (260 atoms): 1,199 s on 32 vCPUs (AMD EPYC).", "HSE06 relaxation in our DFT code, 8 runs (260 to 520 atoms): 23 to 151 s each on one H100.", "HSE06 single point with a search for lower states in our DFT code, 4 runs (260 atoms): 63 to 66 s each on one H100.", "HISS single point with a search for lower states in our DFT code, 3 runs (260 atoms): 80 to 89 s each on one H100.", "HISS single point with a search for lower states in our DFT code (260 atoms): 1,479 s on 32 vCPUs (AMD EPYC).", "TASK single point with a search for lower states in our DFT code, 3 runs (260 atoms): 19 to 21 s each on one H100.", "TASK single point with a search for lower states in our DFT code (260 atoms): 177 s on 32 vCPUs (AMD EPYC)."]}